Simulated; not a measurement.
{"formula": "CaNi2As2", "space_group": "P-3m1", "property": "plasma frequency and Fermi velocity", "method": {"name": "r²SCAN", "program": "The DFT code and BoltzTraP2 26.3.1", "known_error": "In our tests on 28 metals, its plasma frequencies missed the measured ones by 13% in the median and were mostly too high, most of all in the magnets Fe and FeSn, at 1.7 and 2.6 times the measured."}, "notes": ["BoltzTraP2 interpolated the bands from 294 irreducible k-points. The sums over the Fermi surface are at 300 K, without spin–orbit coupling. The plasma frequency is Drude's, unscreened. All electrons are taken to have one mean free path λ, which isn't calculated. Correlations that make electrons heavier are left out."], "caution": "The crystal's structure or ground state is in some doubt; see the notes after the results.", "structure": {"cell": {"a": 3.926, "c": 6.693}, "sites": [["Ca", "1a", 0, 0, 0], ["Ni", "2d", "1/3", "2/3", 0.3728], ["As", "2d", "1/3", "2/3", 0.7139]], "relaxed_in": "r²SCAN", "starting_structure": "a calculated one from the Alexandria database"}, "values": {"plasma_frequency_eV": 4.78, "rms_fermi_velocity_1e5_m_per_s": 5.2, "resistivity_times_mean_free_path_1e-16_ohm_m2": 11.8, "lowest_plasma_frequency_eV": 3.43, "highest_plasma_frequency_eV": 5.33, "resistivity_times_mean_free_path_along_best_axis_1e-16_ohm_m2": 9.59, "resistivity_times_mean_free_path_along_worst_axis_1e-16_ohm_m2": 22.4}, "measured": ["Measured on Ca(NiAs)2 (I4/mmm): plasma energy 4.34 eV (single crystal, in the basal plane, 300 K, ab-plane reflectance)."], "ground_state": {"method": "r²SCAN", "program": "dft", "energy_above_hull_meV_per_atom": 53, "magnetic_order": "none"}, "notes_on_the_results": {"notes": ["The plasma frequency is 5.33 eV in the ab plane and 3.43 along c, with a root mean square of 4.78. On their own k-mesh, these sums have 0.58 states per eV and atom at the Fermi level.", "The resistivity times λ is 9.59 × 10⁻¹⁶ Ω m² in the ab plane and 22.4 along c, with a harmonic mean of 11.8.", "The remaining notes are on the crystal's structure and ground state.", "The crystal lies 53 meV per atom above another structure of this formula, one from the Materials Project in space group I4/mmm."]}, "run_times": {"this_property": ["r²SCAN single point with band energies, 3 runs (5 atoms, 576 k-points): from 25 s (bands at 320 k-points) to 39 s (bands at 294 k-points) on 4 vCPUs (Intel Xeon), summing to 98 s.", "BoltzTraP2, band interpolation and Boltzmann transport, 2 runs (5 atoms, 5 bands): 6 s (101 irreducible k-points) and 6 s (294 irreducible k-points) on 4 vCPUs (AMD EPYC).", "Together these used 7.3 vCPU-minutes."]}}